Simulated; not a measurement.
{"formula": "Cs2ReI5Br", "space_group": "I4mm", "property": "magnetic ordering temperature, exchange couplings and magnons", "method": {"name": "r²SCAN+rVV10 fit to collinear orders' energies, with a classical Monte Carlo", "program": "The DFT code and UppASD 6.0.2", "known_error": "On insulators in our tests, it came within a quarter of the measured ordering temperature for 8 of 17, and was mostly too high."}, "notes": ["The couplings are from the energies of collinear orders, with the relaxed crystal held. 10 runs were made, in cells of up to 36 atoms. The k-meshes have 9 to 18 points.", "The Curie–Weiss temperature is much rougher than an ordering temperature, and can have the wrong sign where couplings compete.", "A coupling's neighbours are the number of such pairs that an atom of its first site has, on average.", "With the same couplings, quantum spins S would have mean-field and Curie–Weiss temperatures (S + 1)/S times as large as these classical ones.", "The values leave out spin–orbit coupling.", "The remaining notes are on the crystal's structure and ground state.", "Without a U, the gap in r²SCAN+rVV10 of a compound with moments on an open d shell can be several times too narrow.", "With spin–orbit coupling a gap in r²SCAN+rVV10 is usually too narrow, so it needn't be nearer the real one than the gap without.", "The magnetic orders were compared without spin–orbit coupling, which is strong on Re, and can change which is lowest.", "r²SCAN+rVV10 can choose the wrong magnetic order, or give one to a crystal that really has none."], "caution": "Some of these results are doubtful; see the notes after them.", "structure": {"cell": {"a": 7.998, "c": 11.273}, "sites": [["Cs", "4b", 0, 0.5, 0], ["Re", "2a", 0, 0, 0.2489], ["I", "2a", 0, 0, 0.4905], ["I", "8c", 0.242, 0.242, 0.2498], ["Br", "2a", 0, 0, 0.024]], "relaxed_in": "r²SCAN+rVV10", "starting_structure": "a calculated one from the Alexandria database"}, "values": {"neel_temperature_K": 14, "mean_field_temperature_K": 36, "curie_weiss_temperature_K": -87, "model_keeps_the_order": true, "magnon_bandwidth_meV": 11, "fastest_magnon_speed_km_per_s": 9.1, "mean_spins_with_what_they_induce_μB": {"Re": 3.0}, "chief_couplings": [{"pair": "Re–Re", "distance_Å": 7.99, "neighbours": 4, "spins": "opposed", "J_meV": -2.35}, {"pair": "Re–Re", "distance_Å": 7.99, "neighbours": 8, "spins": "half opposed", "J_meV": -1.65}]}, "ground_state": {"method": "r²SCAN+rVV10", "program": "dft", "energy_above_hull_meV_per_atom": 6, "magnetic_order": "antiferromagnetic"}, "notes_on_the_results": {"notes": ["They are fitted to E = −Σ J e·e over pairs of unit vectors, so a positive J favours parallel spins. There are 2 couplings, out to 8.0 Å, which take in those of longer bonds. The fit misses the energies by 0.11 meV per spin, where those energies span 16 meV per spin.", "All of one atom's couplings add up to: Re +9.38 meV. In such a sum each counts as positive where it favours this order. In the model, parallel spins lie 16 meV per spin above this order, with the structure held.", "In the model this order is stable against every small turn, so no spiral, canting or other order lies lower.", "In one direction its order has next to no stiffness, since its layers or chains are hardly coupled or since couplings cancel, and a lone layer or chain of such spins never quite orders. So the Monte Carlo's figure is only an estimate: the temperature at which the order spreads across the finite sample that was simulated, or across one of its layers. Whether and where the real crystal orders would depend on its anisotropy and on quantum fluctuations, which are left out. Couplings that oppose this order cancel 41% of those that favour it. The Monte Carlo's figure is sensitive to errors in that share.", "The magnons are from linear spin-wave theory without anisotropy. The long waves' speed in the slowest direction couldn't be settled."]}, "run_times": {"this_property": ["r²SCAN+rVV10 single point, 4 runs (18 atoms, spin-polarised): from 40 s to 52 s (both of those: 18 k-points) on 4 vCPUs (Intel Xeon), summing to 3.1 min.", "r²SCAN+rVV10 single point, 6 runs (spin-polarised): from 9 s (18 atoms, 15 k-points) to 69 s (36 atoms, 12 k-points) on 16 vCPUs, summing to 3.1 min.", "UppASD, classical Heisenberg Monte Carlo temperature scan with the model's ground state and spin waves (2 spins and 12 couplings per cell, supercells of some thousands of spins): 20 s on 16 vCPUs (AMD EPYC).", "Together these used 68 vCPU-minutes."]}}